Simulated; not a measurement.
{"formula": "Y3Mg3PtAu2", "space_group": "P-62m", "property": "optical response and colour of a metal", "method": {"name": "r²SCAN", "program": "dft", "known_error": "In our tests on 21 metals, its reflectance near 633 nm missed the measured one by 4 percentage points in the median, but by 19 to 28 in copper, TiN and AuAl₂, and in an earlier test by 38 in VN."}, "notes": ["The spectrum is that of independent particles, without local fields or spin–orbit coupling. The free electrons' damping isn't calculated, but taken as 0.1 eV. The transitions between bands are smeared by 0.1 eV, and their lifetimes, which would smooth peaks and dips, are left out.", "A reflectance is a flat surface's at normal incidence, and the colour is that of its mirror reflection in daylight. They and ε are means over polarisations. The film is free-standing and has that mean ε, and the sunlight is AM1.5G. The sphere is far smaller than the wavelength, and a value for a range is a mean over photon energy.", "r²SCAN puts the filled d bands of Au too high, so any transitions from them begin too low, in a true metal by some tenths of an eV.", "The lowest plasmon is taken as the first energy at which ε₁ rises through zero with an ε₂ under 2, or under 5 if that zero is sharp. The strongest peak of energy loss can lie far higher. Over 8 eV ε₁ often grazes zero, so the plasmon can be many eV wide, and another zero could have counted. Its energy hasn't been tested against measurement."], "values": {"unscreened_plasma_energy_of_free_electrons_eV": 3.76, "least_unscreened_plasma_energy_over_polarisations_eV": 3.08, "polarisation_of_plasmon_and_onset": "along c", "lowest_plasmon_eV": 11.38, "interband_onset_eV": null, "reflectance_percent": {"450 nm": 56, "550 nm": 63, "633 nm": 60, "650 nm": 60}, "permittivity_at_633_nm": {"ε1": -5.8, "ε2": 18}, "interband_ε2": {"0.5 eV": 77, "0.75 eV": 53, "1 eV": 32, "1.25 eV": 23, "1.5 eV": 15, "2 eV": 17, "3 eV": 6.7, "5 eV": 5.9}, "plasmonic_quality_−ε1/ε2_at_633_nm": 0.33, "colour_CIELAB": {"L*": 83, "a*": -5, "b*": 6, "C*": 8}, "sunlight_absorbed_by_an_opaque_piece_percent": 36, "daylight_through_a_10_nm_film_percent": 28, "width_of_hyperbolic_range_eV": 0.0, "absorption_of_a_small_sphere_in_water_um2_per_um3": {"400 to 700 nm": 27, "700 to 1350 nm": 6.3}, "mean_interband_ε2_from_800_to_2500_nm": 37}, "structure": {"cell": {"a": 7.473, "c": 4.135}, "sites": [["Y", "3f", 0.4048, 0, 0], ["Mg", "3g", 0.7599, 0, 0.5], ["Pt", "1a", 0, 0, 0], ["Au", "2d", "1/3", "2/3", 0.5]], "relaxed_in": "r²SCAN", "starting_structure": "a calculated one from the Open Quantum Materials Database"}, "ground_state": {"method": "r²SCAN", "program": "dft", "energy_above_hull_meV_per_atom": 10, "magnetic_order": "none"}, "notes_on_the_results": {"notes": ["The free electrons' plasma energy is 3.76 eV (3.1 across c and 4.9 along c). The plasmon is given for light polarised along c, where the crystal conducts best. That polarisation's ε₁ first rises through zero at 3.83 eV, but with an ε₂ of 4.6 that is too damped to count as a plasmon. With such a loss a zero counts only if its width is under a fifth of its energy, and this one's width is 1.30 eV. The lowest zero that is sharp, or has little loss, is the plasmon at 11.38 eV.", "Up to 8 eV, the mean ε₂ of the transitions between bands has a local peak of 7.1 at 5.2 eV. For light polarised along c, the ε₂ of the transitions between bands is already over 1 at 0.3 eV, the lowest energy that is looked at, so no onset is given. A clear window, in which it stays under 1 just above the plasmon, is looked for only where the plasmon lies under 5 eV.", "At 633 nm, by axis, ε is −3.2 + 19i across c and −11 + 14i along c. Depending on the polarisation, it reflects 57% across c and 67% along c, a contrast of 10 points.", "Between 0.5 and 5 eV, a small sphere of it in water absorbs with its most prominent peak at 4.34 eV, where its cross-section for each volume is 62 μm² per μm³ and ε is −0.31 + 4.6i for the polarisation that absorbs most. The sphere's plasmon needs ε₁ near −3.5 and a small ε₂.", "From 3.83 eV to 4.40 eV, ε₁ is negative for one polarisation and positive for another, and that is the widest of several such stretches. But to count as hyperbolic it has to be larger in size than ε₂ in both, and no such range is 0.05 eV wide. Within that stretch it comes nearest at 4.20 eV, where ε is −0.70 + 5.1i across c and 0.89 + 5.3i along c."]}, "run_times": {"this_property": ["r²SCAN single point with independent-particle optics (9 atoms, 396 k-points, 139 bands, k·p interpolation between the k-points): 1.7 min on 4 vCPUs (AMD EPYC)."]}}